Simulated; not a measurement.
{"formula": "YGaSn", "space_group": "P3m1", "property": "Mössbauer parameters", "of": {"nucleus": "119Sn"}, "method": {"name": "r²SCAN", "program": "dft", "known_error": "In our tests its isomer shifts missed 27 measured ones by 0.12 mm/s on average, and its splittings were typically a quarter off, and too large for tin(II)."}, "notes": ["The parameters are for atoms at rest. Velocities are for the γ ray of 23.87 keV. The splitting has the sign of eQVzz, for the excited level's tabulated quadrupole moment Q of −132 mb (Stone, IAEA, INDC(NDS)-0833, 2021).", "The isomer shift is against CaSnO₃ or SnO₂, from the density at the nucleus by a straight line that is fitted to the measured shifts of 27 sites. How well it ranks similar crystals hasn't been tested.", "Spin–orbit coupling is left out, which can move the gradients at and beside Sn. In our tests it moved some heavy elements' by next to nothing, and Bi's in Bi₂Se₃ by over half."], "structure": {"cell": {"a": 4.332, "c": 4.491}, "sites": [["Y", "1a", 0, 0, 0], ["Ga", "1b", "1/3", "2/3", 0.3404], ["Sn", "1c", "2/3", "1/3", 0.5623]], "relaxed_in": "r²SCAN", "starting_structure": "a calculated one from the Alexandria database"}, "values": {"sites": {"Sn": {"isomer_shift_mm_per_s": 1.8, "quadrupole_splitting_mm_per_s": 0.24, "Vzz_1e21_V_per_m2": -2.85, "asymmetry": 0, "Vzz_axis": "along c"}}}, "ground_state": {"method": "r²SCAN", "program": "dft", "energy_above_hull_meV_per_atom": 81, "magnetic_order": "none"}, "notes_on_the_results": {"notes": ["By Löwdin's projections, Sn's valence shell holds 1.23 s and 2.86 p electrons, of which the p orbital along the axis of Vzz holds 1.02 electrons, and the two across it 0.92 each on average. These counts move charge from anions to cations, so they compare only between sites with like neighbours, and to about 0.03 electron. In our tests an imbalance of under 0.2 electron followed the gradient poorly. In a few test crystals an s electron was worth about +3.6 mm/s of shift, and a p electron −0.4."]}, "run_times": {"this_property": ["r²SCAN single point with electric field gradients (3 atoms, 16,875 k-points): 33 s on 16 vCPUs (Intel Xeon).", "r²SCAN single point with electric field gradients (3 atoms, 6,174 k-points): 50 s on 4 vCPUs (Intel Xeon).", "r²SCAN single point (3 atoms, 15×15×15 k-mesh): 42 s on 4 vCPUs (Intel Xeon).", "Together these used 15 vCPU-minutes."]}}